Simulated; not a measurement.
{"formula": "SrCaInAl", "space_group": "F-43m", "property": "plasma frequency and Fermi velocity", "method": {"name": "r²SCAN", "program": "The DFT code and BoltzTraP2 26.3.1", "known_error": "In our tests on 28 metals, its plasma frequencies missed the measured ones by 13% in the median and were mostly too high, most of all in the magnets Fe and FeSn, at 1.7 and 2.6 times the measured."}, "notes": ["BoltzTraP2 interpolated the bands from 969 irreducible k-points. The sums over the Fermi surface are at 300 K, without spin–orbit coupling. The plasma frequency is Drude's, unscreened. All electrons are taken to have one mean free path λ, which isn't calculated. Correlations that make electrons heavier are left out."], "values": {"plasma_frequency_eV": 5.4, "rms_fermi_velocity_1e5_m_per_s": 8.15, "resistivity_times_mean_free_path_1e-16_ohm_m2": 14.7}, "structure": {"cell": {"a": 7.789}, "sites": [["Sr", "4a", 0, 0, 0], ["Ca", "4b", 0.5, 0.5, 0.5], ["In", "4c", 0.25, 0.25, 0.25], ["Al", "4d", 0.75, 0.75, 0.75]], "relaxed_in": "r²SCAN", "starting_structure": "a calculated one from the Alexandria database"}, "ground_state": {"method": "r²SCAN", "program": "dft", "energy_above_hull_meV_per_atom": 105, "magnetic_order": "none"}, "notes_on_the_results": {"notes": ["On their own k-mesh, these sums have 0.50 states per eV and atom at the Fermi level."]}, "run_times": {"this_property": ["r²SCAN single point with band energies, 8 runs (4 atoms, 7×7×7 k-mesh): from 7 s (bands at 165 k-points) to 24 s (bands at 320 k-points) on 4 vCPUs, summing to 2.3 min.", "r²SCAN single point with band energies (4 atoms, 7×7×7 k-mesh, bands at 969 k-points): 10 s on 16 vCPUs (Intel Xeon).", "BoltzTraP2, band interpolation and Boltzmann transport, 5 runs (4 atoms): from 7 s (3 bands, 35 irreducible k-points) to 18 s (4 bands, 969 irreducible k-points) on 4 vCPUs (AMD EPYC), summing to 54 s.", "Together these used 15 vCPU-minutes."]}}